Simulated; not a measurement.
{"formula": "YTaNi2Sn2", "space_group": "Pmn2_1", "property": "Bader charges", "method": {"name": "r²SCAN, with Bader's analysis of the density", "program": "our DFT code", "known_error": "In our tests on over 100 crystals, our DFT code's and VASP's mean charges of an element differed by 0.01 e in the median, and by about 0.3 e at most, in perchlorates, where our DFT code's match a calculation with all the electrons."}, "notes": ["Sites are numbered by element in the order of the structure's list, and are given only where an element's atoms differ by 0.05 e or more.", "A Bader charge is not an oxidation state: in a salt it's usually smaller, and in an alloy it also counts how the atoms share the space.", "Our own script averages the atoms' charges, and gives any maximum of the density on a bond between two like atoms of a non-metal or metalloid to those atoms.", "The values leave out spin–orbit coupling.", "The remaining notes are on the crystal's structure and ground state.", "In an intermetallic compound, boride, carbide or silicide of a transition metal, the gap in r²SCAN can be too wide as well as too narrow."], "structure": {"cell": {"a": 4.315, "b": 8.74, "c": 6.166}, "sites": [["Y", "2a", 0, 0.1206, 0], ["Ta", "2a", 0, 0.6229, 0.0101], ["Ni", "2a", 0, 0.3905, 0.2682], ["Ni", "2a", 0, 0.8496, 0.2353], ["Sn", "2a", 0, 0.1373, 0.4966], ["Sn", "2a", 0, 0.6198, 0.5169]], "relaxed_in": "r²SCAN", "starting_structure": "a calculated one from the Open Quantum Materials Database"}, "values": {"mean_charges_e": {"Y": 1.61, "Ta": 1.22, "Ni": -1.05, "Sn": -0.37}, "charges_of_unlike_sites_e": {"Sn1": -0.5, "Sn2": -0.23}, "mean_basin_volumes_Å3": {"Y": 15.3, "Ta": 16.8, "Ni": 17.2, "Sn": 24.9}}, "ground_state": {"method": "r²SCAN", "program": "our DFT code", "energy_above_hull_meV_per_atom": 0, "magnetic_order": "none"}, "run_times": {"this_property": ["Our DFT code, r²SCAN single point with Bader charges (12 atoms, 180 k-points): 56 s on 4 vCPUs (AMD EPYC)."]}}